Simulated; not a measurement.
{"formula": "BaAgGe", "space_group": "Imm2", "property": "plasma frequency and Fermi velocity", "method": {"name": "r²SCAN", "program": "The DFT code and BoltzTraP2 26.3.1", "known_error": "In our tests on 28 metals, its plasma frequencies missed the measured ones by 13% in the median and were mostly too high, most of all in the magnets Fe and FeSn, at 1.7 and 2.6 times the measured."}, "notes": ["BoltzTraP2 interpolated the bands from 591 irreducible k-points. The sums over the Fermi surface are at 300 K, without spin–orbit coupling. The plasma frequency is Drude's, unscreened. All electrons are taken to have one mean free path λ, which isn't calculated. Correlations that make electrons heavier are left out."], "structure": {"cell": {"a": 4.879, "b": 7.833, "c": 8.323}, "sites": [["Ba", "2a", 0, 0, 0], ["Ba", "2b", 0, 0.5, 0.0842], ["Ag", "4d", 0, 0.2057, 0.3768], ["Ge", "4d", 0, 0.324, 0.7136]], "relaxed_in": "r²SCAN", "starting_structure": "a calculated one from the Open Quantum Materials Database"}, "values": {"plasma_frequency_eV": 2.02, "rms_fermi_velocity_1e5_m_per_s": 4.92, "resistivity_times_mean_free_path_1e-16_ohm_m2": 64.2, "lowest_plasma_frequency_eV": 1.65, "highest_plasma_frequency_eV": 2.26, "resistivity_times_mean_free_path_along_best_axis_1e-16_ohm_m2": 53.4, "resistivity_times_mean_free_path_along_worst_axis_1e-16_ohm_m2": 87.2}, "ground_state": {"method": "r²SCAN", "program": "dft", "energy_above_hull_meV_per_atom": 33, "magnetic_order": "none"}, "notes_on_the_results": {"notes": ["The plasma frequency is 2.26 eV along a, 2.09 along c and 1.65 along b, with a root mean square of 2.02. On their own k-mesh, these sums have 0.17 states per eV and atom at the Fermi level.", "The resistivity times λ is 53.4 × 10⁻¹⁶ Ω m² along a, 60.6 along c and 87.2 along b, with a harmonic mean of 64.2."]}, "run_times": {"this_property": ["r²SCAN single point with band energies (6 atoms, 288 k-points, bands at 89 k-points): 28 s on 4 vCPUs (AMD EPYC).", "r²SCAN single point with band energies, 4 runs (6 atoms, 288 k-points): from 21 s (bands at 206 k-points) to 31 s (bands at 591 k-points) on 16 vCPUs (AMD EPYC), summing to 1.7 min.", "BoltzTraP2, band interpolation and Boltzmann transport, 3 runs (6 atoms, 4 bands): from 4 s (89 irreducible k-points) to 6 s (591 irreducible k-points) on 4 vCPUs (AMD EPYC), summing to 15 s.", "Together these used 30 vCPU-minutes."]}}